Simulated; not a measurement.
{"formula": "Zr4CN3", "space_group": "R-3m", "property": "relaxed structure and formation energy", "method": {"name": "r²SCAN", "program": "dft", "known_error": "On compounds other than oxides and halides in our tests, it missed measured formation enthalpies by 0.06 eV per atom and volumes by 1.6% on average. Its competing phases and elements may have used one too. Put on one zero, their energies agreed within 0.13 meV per atom in nine of ten, but about one magnetic run in fifty ended in another state."}, "notes": ["A learned potential took the relaxation's first steps, and DFT finished it. No distortion of lower symmetry was looked for, except any that an order of spins or orbitals brings, so the crystal may be unstable against one.", "The hull is built from a list of measured and predicted phases of these elements, in the same method. Most of those were relaxed by a learned potential and then loosely by DFT, which in a few left the potential's cell as it was.", "In our tests the cohesive energies of 22 transition metals missed by 0.4 eV per atom on average, and a compound carries its elements' errors in proportion.", "The states at the Fermi level are averaged over about 0.1 eV.", "A label such as Zr1 counts that element's sites, in the structure's order.", "The formation energy is relative to ω-Zr (lower in r²SCAN than its usual form), graphite and N₂ molecules.", "Our list of phases has no other structure of this formula, so none was compared.", "The relaxed crystal is itself among the listed phases, one from the Materials Project."], "values": {"formation_energy_eV_per_atom": -1.73, "energy_above_hull_meV_per_atom": 14, "cohesive_energy_eV_per_atom": 7.32, "band_gap_eV": 0.0, "states_at_fermi_level_per_eV_per_atom": 0.29, "unenhanced_sommerfeld_coefficient_mJ_per_K2_per_mol_of_atoms": 0.69, "density_g_per_cm3": 7.05, "volume_Å3_per_atom": 12.33, "magnetic_order": "none", "dimensions_of_bonding": 3, "is_polar": false, "nearest_neighbours_Å": {"Zr–N": 2.29, "Zr–C": 2.3}, "neighbours": {"Zr1": "6 N (3 at 2.29 and 3 at 2.30 Å) and 12 Zr (3 at 3.22, 6 at 3.27 and 3 at 3.30 Å) [ZrN₆ octahedron]", "Zr2": "3 C at 2.30 Å, 3 N at 2.35 Å and 12 Zr (3 at 3.25, 6 at 3.27 and 3 at 3.30 Å) [ZrC₃N₃ octahedron]", "C": "6 Zr at 2.30 Å", "N1": "6 Zr at 2.29 Å", "N2": "6 Zr (3 at 2.30 and 3 at 2.35 Å)"}, "lowest_mixture_of_other_formulas": [{"formula": "Zr3CN2", "space_group": "Immm", "share_of_atoms": 0.75, "formation_energy_eV_per_atom": -1.675, "structure_is_from": "Alexandria"}, {"formula": "ZrN", "space_group": "P6_3/mmc", "share_of_atoms": 0.25, "formation_energy_eV_per_atom": -1.953, "structure_is_from": "our own calculations"}], "energy_above_that_mixture_meV_per_atom": 14}, "structure": {"cell": {"a": 3.267, "c": 32.015}, "sites": [["Zr", "6c", 0, 0, 0.1258], ["Zr", "6c", 0, 0, 0.3746], ["C", "3a", 0, 0, 0], ["N", "3b", 0, 0, 0.5], ["N", "6c", 0, 0, 0.2484]], "relaxed_in": "r²SCAN", "before_relaxation": {"source": "a calculated one from the Materials Project", "space_group": "R-3m", "cell": {"a": 3.267, "c": 32.032}, "sites": [["Zr", "6c", 0, 0, 0.1258], ["Zr", "6c", 0, 0, 0.3746], ["C", "3a", 0, 0, 0], ["N", "3b", 0, 0, 0.5], ["N", "6c", 0, 0, 0.2485]]}}, "notes_on_the_results": {"notes": ["The ZrN in the mixture lies 16 meV per atom below a measured form, which is in space group Fm-3m (COD 1538058).", "No lower state came from starting with parallel spins."]}, "run_times": {"relaxation_and_ground_state": ["r²SCAN single point, 4 runs (8 atoms): from 5 s (98 k-points, spin-polarised) to 25 s (432 k-points, light settings) on 4 vCPUs, summing to 43 s.", "r²SCAN single point (8 atoms, 432 k-points, spin-polarised, light settings): 6 s on 16 vCPUs (AMD EPYC).", "r²SCAN relaxation (8 atoms, 432 k-points, 5 steps): 12 s on 4 vCPUs (Intel Xeon 6975P-C).", "r²SCAN single point with band energies (8 atoms, 432 k-points, bands at 208 k-points): 9 s on 4 vCPUs (AMD EPYC 9R45).", "Together these used 5.9 vCPU-minutes."]}}